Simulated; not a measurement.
{"formula": "Ga3Bi", "space_group": "P6_3/mmc", "property": "relaxed structure and formation energy", "method": {"name": "r²SCAN", "program": "dft", "known_error": "On compounds other than oxides and halides in our tests, it missed measured formation enthalpies by 0.06 eV per atom and volumes by 1.6% on average. Its competing phases and elements may have used any of our builds. Put on one zero, their energies agreed within 0.13 meV per atom in nine of ten, but about one magnetic run in fifty ended in another state."}, "notes": ["The values with spin–orbit coupling rest on a further run, with no atom moved. All the others leave it out.", "The hull is built from a list of measured and predicted phases of these elements, in the same method. Most of those were relaxed by a learned potential and then loosely by DFT, which in a few left the potential's cell as it was.", "Without spin–orbit coupling, which lowers free atoms of Tl, Pb, Bi and Po, the cohesive energy is too high.", "The states at the Fermi level are averaged over about 0.1 eV.", "The formation energy is relative to α-Ga and rhombohedral Bi."], "caution": "Some of these results are doubtful; see the notes after them.", "structure": {"cell": {"a": 7.252, "c": 4.007}, "sites": [["Ga", "6h", 0.85, 0.7, 0.25], ["Bi", "2c", "1/3", "2/3", 0.25]], "relaxed_in": "r²SCAN", "before_relaxation": {"source": "a calculated one from the Alexandria database", "space_group": "P6_3/mmc", "cell": {"a": 6.699, "c": 4.79}, "sites": [["Ga", "6h", 0.8448, 0.6896, 0.25], ["Bi", "2c", "1/3", "2/3", 0.25]]}}, "values": {"formation_energy_eV_per_atom": 0.195, "energy_above_hull_meV_per_atom": 207, "cohesive_energy_eV_per_atom": 2.51, "band_gap_eV": 0.0, "states_at_fermi_level_per_eV_per_atom": 0.4, "unenhanced_sommerfeld_coefficient_mJ_per_K2_per_mol_of_atoms": 0.95, "density_g_per_cm3": 7.61, "volume_Å3_per_atom": 22.81, "magnetic_order": "none", "formation_energy_with_spin_orbit_eV_per_atom": 0.201, "band_gap_with_spin_orbit_eV": 0.0, "states_at_fermi_level_with_spin_orbit_per_eV_per_atom": 0.39, "dimensions_of_bonding": 3, "is_polar": false, "nearest_neighbours_Å": {"Ga–Ga": 2.75, "Ga–Bi": 3.05}, "neighbours": {"Ga": "6 Ga (4 at 2.75 and 2 at 3.26 Å) and 2 Bi at 3.05 Å", "Bi": "6 Ga at 3.05 Å [trigonal prism]"}, "lowest_mixture_of_other_formulas": [{"formula": "GaBi", "space_group": "F-43m", "share_of_atoms": 0.5, "formation_energy_eV_per_atom": -0.025, "structure_is_from": "the Materials Project"}, {"formula": "Ga", "share_of_atoms": 0.5}], "energy_above_that_mixture_meV_per_atom": 207}, "notes_on_the_results": {"notes": ["DFT reaches this structure both by itself and after a learned potential has taken the relaxation's first steps. No distortion of lower symmetry was looked for, except any that an order of spins or orbitals brings, so the crystal may be unstable against one.", "The crystal's relaxation moved far from the starting structure.", "Another structure of this formula, one built by analogy with a form of Tl₃Bi, in space group P6_3/mmc too, with much the same sites but 2% smaller in volume, lies 15 meV per atom above the crystal.", "No moments survive from a start with parallel spins."]}, "run_times": {"relaxation_and_ground_state": ["The learned potential PET-MAD, first guess at the structure, which DFT may not use (8 atoms): 10 s on 4 vCPUs (AMD EPYC).", "r²SCAN single point, 5 runs (8 atoms): from 8 s (225 k-points, light settings) to 15 s (80 k-points, spin-polarised) on 4 vCPUs (Intel Xeon), summing to 60 s.", "r²SCAN relaxation, 5 runs (8 atoms): from 7 s (96 k-points, 5 steps) to 59 s (250 k-points, 14 steps) on 4 vCPUs (Intel Xeon), summing to 2.7 min.", "r²SCAN relaxation (8 atoms, 637 k-points, 5 steps): 14 s on 16 vCPUs (Intel Xeon).", "r²SCAN single point with band energies (8 atoms, 360 k-points, bands at 120 k-points): 27 s on 4 vCPUs (Intel Xeon).", "r²SCAN single point with density of states (8 atoms, 112 k-points, 896-point k-mesh for the density of states): 21 s on 4 vCPUs (Intel Xeon).", "r²SCAN+SOC single point with density of states (8 atoms, 112 k-points, 896-point k-mesh for the density of states): 6 s on 16 vCPUs (AMD EPYC).", "Together these used 24 vCPU-minutes."]}}